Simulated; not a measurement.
{"what": "The least recoil energy that knocks Ge off a surface, as in sputtering and in the ion step of plasma atomic layer etching", "surface": "Si₀.₅Ge₀.₅(100)-(2×1), with one H on each dimer atom, then modified (H replaced by F: 6 in the cell, or 4.9 per nm²)", "kick": "It's given to the Ge atom, along the outward normal.", "series": "Other records change the material, its ending, the modifier, its coverage, the kicked atoms or the angle.", "method": "Born–Oppenheimer molecular dynamics in plane-wave PAW DFT, with r²SCAN in VASP, a cutoff of 400 eV and no dipole correction. It has a shifted 2×2 mesh, Gaussian smearing of 0.08 eV, whose free energy it follows, and the PAW files F, Ge, H and Si.", "search": "The kicked atoms are given one common velocity, and the rest start still, at 0 K. Velocity Verlet moves them on VASP's forces, with no thermostat and a time step that keeps each move under about 0.1 Å. As bonds stretch, the electrons are solved again from spin-polarised starts, and a lower state is taken. A trial near the threshold then goes back to about where that state became the lower. The energy that it still gains is added to the outward motion of the kicked atoms and their ligands. A trial ends once the leading atom has turned back, or has come clear, with whatever it carries, by 2.5 Å more than the covalent radii's sum and at least 4 Å, or by 0.8 Å less once it's over the whole slab and pulled by under 0.2 eV/Å. One that does neither in 1.6 ps or 700 steps, or that nears the slab's next image, counts as not leaving. One that is clear counts as leaving if it has energy to spare. That is its kinetic energy along the normal, less the binding that remains and the numerical drift of the total energy, of which a hot molecule, or one with atoms that weren't kicked, is charged only its rise's share. The binding comes from the slab and the fragment calculated apart, each neutral and as it stands. Kicks are tried until one that takes it off and one that doesn't lie within 6%. That assumes that a stronger kick never does less, which can fail where the atom runs into others or can take them with it. Where that seemed likely, a weaker kick was tried too.", "limits": "This is one site and one direction, and counts only the first flight. What leaves is taken to be neutral, and the electrons stay in their lowest state that was found. Their total spin is free to change, which a real flight may be too quick for, and would then cost more. There are no vibrations, which would spread the threshold, and no spin–orbit coupling, which would lower it for a heavy open-shell atom. It isn't the ion energy at which sputtering begins, since an ion passes on only part of its energy, and that has to be turned outwards.", "check_against_measurements": "Three thresholds in r²SCAN were checked against electron-beam damage. A threshold's largest part is the energy to free an atom, which was checked by 24 elements' cohesive energies, without zero-point or spin–orbit terms. In r²SCAN those are a mean of 0.36 eV (6%) off, and the differences between elements 0.51 eV (25%), of which 94% have the right sign. The three thresholds meet the marks that were set beforehand, and those differences miss theirs, of 20%. Neither check has a surface of this sort, so it's unchecked.", "slab": "F₆Ge₂₈H₁₈Si₂₈, over 122 Å². The slab was cut from the bulk crystal, with 7 atomic layers and an H-capped back. The lowest 2 layers and their H are held. Of the surface before its modification: The alloy is one random arrangement, with each layer half Ge and every dimer Si–Ge, whereas Ge gathers at a real face. The modified layer is the lowest, in r²SCAN+rVV10 in our DFT code, of those that learned potentials proposed after 7,932 trial structures. A plasma leaves a layer that is less ordered, and often thicker. Its lattice is r²SCAN+rVV10's, from our DFT code. Its free atoms were relaxed in r²SCAN in VASP, to a largest force of 0.04 eV/Å.", "threshold_in_r²SCAN": {"eV": 7.36, "between_eV": [7.24, 7.486], "found": "as the middle of those two kicks, to within 1.7%", "the_Ge_leaves_just_above_it_as": "Ge", "ratio_to_the_frozen_removal_energy": 1.29, "note": "After a kick of 7.24 eV, Ge turns back, with any bonds to the slab stretched far or broken. It then still has 0.5 eV of sideways motion, and wasn't followed further, so it might bounce off, and a kick under this threshold remove it in the end."}, "the_kicked_atoms": {"about": "In r²SCAN, before the kick. Bonds are judged by distance, up to 1.25 times the covalent radii's sum, but none is counted between a compound's cations, and only one for an H on a non-metal. Bader's charges scatter by about 0.1 e between like atoms, and divide a bond between the host's own atoms unreliably.", "kicked_mass_Da": 72.6, "depth_of_the_Ge_under_the_highest_atom_Å": 2.62, "bonds_to_the_rest_Å": {"Ge–Si": [2.45, 2.49], "Ge–Ge": [2.51]}, "Bader_charges_e": {"the_kicked_Ge": -0.03, "mean_of_the_atoms_that_hold_it": {"Ge": 0.14, "Si": 0.22}}, "the_slab's_gap_on_these_k_points_eV": 0.64}, "frozen_removal_energy": {"about": "The energy to take the kicked atoms far away with every atom frozen, theirs and the slab's, as single points on the r²SCAN structure. The slab and the free atoms are each neutral, and each the lowest that a few starting spins led to. The other methods start from r²SCAN's electronic states, and only rVV10 has long-range dispersion. Nothing relaxes, so it's more than a desorption energy.", "eV": {"r²SCAN": 5.7, "r²SCAN+rVV10": 5.85, "PBEsol": 5.81, "RPBE": 4.99, "HSE06": 5.71}, "the_methods": "agree that it costs energy", "spread_eV": 0.86, "spread_%_of_r²SCAN's": 15.1, "moments_in_r²SCAN_μB": {"free Ge": 2, "the slab that is left": 1.03}, "note": "A level of the slab's is partly filled, by the smearing or at only some k-points, so its moment isn't an isolated vacancy's."}, "trials_in_r²SCAN": [{"kick_eV": 7.24, "outcome": "the Ge turned back, while still moving fast sideways", "after_fs": 339, "steps_calculated": 238, "highest_rise_Å": 4.17, "gained_by_changes_of_spin_state_eV": 0.04, "drift_of_the_total_energy_%_of_the_kick": -0.4}, {"kick_eV": 7.486, "outcome": "Ge leaves", "after_fs": 220, "steps_calculated": 157, "highest_rise_Å": 4.54, "kinetic_energy_along_the_normal_eV": 0.42, "binding_that_remains_eV": 0.1, "spare_eV": 0.3, "gained_by_changes_of_spin_state_eV": 0.04, "drift_of_the_total_energy_%_of_the_kick": 0.2}, {"kick_eV": 7.741, "outcome": "Ge leaves", "after_fs": 172, "steps_calculated": 125, "highest_rise_Å": 4.27, "kinetic_energy_along_the_normal_eV": 0.93, "binding_that_remains_eV": 0.16, "spare_eV": 0.75, "gained_by_changes_of_spin_state_eV": 0.04, "drift_of_the_total_energy_%_of_the_kick": 0.2}, {"kick_eV": 8.276, "outcome": "Ge leaves", "after_fs": 136, "steps_calculated": 101, "highest_rise_Å": 4.02, "kinetic_energy_along_the_normal_eV": 1.73, "binding_that_remains_eV": 0.18, "spare_eV": 1.54, "gained_by_changes_of_spin_state_eV": 0.04, "drift_of_the_total_energy_%_of_the_kick": 0.3}], "the_slowest_flight_that_left": {"about": "In r²SCAN, after the kick of 7.486 eV. The rise, the kinetic energy and the pull are along the normal, for the centre of mass of the kicked atoms with any ligands that hung on them, less any that have broken away. Their moment is that within the PAW spheres, which hold only part of it.", "columns": ["fs", "rise_Å", "kinetic_energy_eV", "the_cell's_potential_energy_eV", "pull_back_eV_per_Å", "moment_μB"], "rows": [[11.8, 0.52, 6.81, 0.66, 2.4, 0.0], [23.8, 1.0, 5.38, 1.97, 3.33, 0.0], [38.8, 1.52, 3.65, 3.49, 3.25, 0.0], [56.8, 2.02, 2.34, 4.66, 2.05, 0.5], [79.3, 2.52, 1.56, 5.24, 1.1, 0.62], [104.8, 3.0, 1.15, 5.56, 0.69, 0.68], [136.3, 3.51, 0.83, 5.68, 0.57, 0.69], [173.8, 4.02, 0.58, 5.91, 0.39, 0.71], [217.3, 4.51, 0.43, 6.34, 0.21, 0.74]], "hardest_pull_eV_per_Å": 3.39, "at_a_rise_of_Å": 1.22, "as_Ge_comes_clear": {"angle_from_the_normal_deg": 42, "kinetic_energy_of_its_sideways_motion_eV": 0.34, "kinetic_energy_of_the_slab_eV": 0.37, "largest_move_of_an_atom_of_the_slab_Å": 1.19}}, "least_energy_of_a_particle_that_could_give_the_kick": {"about": "By the kinematics of one elastic head-on collision, from the r²SCAN threshold. They hold only for one direct hit from behind the atom, as by an electron that has crossed a thin foil, and aren't thresholds for a plasma's ions.", "an_ion_eV": {"He": 37.2, "Ne": 10.8, "Ar": 8.04, "Kr": 7.4, "Xe": 8.03}, "an_electron_keV": 203.0}, "tests_of_the_method": {"The frozen removal energy in r²SCAN on a Γ-centred 3×3 mesh": {"eV": 5.68, "difference_eV": -0.02, "difference_%": -0.4}}, "structure": {"about": "In Å, with atoms counted from 0.", "cell": [[11.067, 0.0, 0.0], [0.0, 11.067, 0.0], [0.0, 0.0, 26.1]], "symbols": ["Si", "Si", "Ge", "Si", "Ge", "Si", "Ge", "Ge", "Ge", "Si", "Ge", "Si", "Si", "Si", "Ge", "Ge", "H", "H", "H", "H", "H", "H", "H", "H", "H", "H", "H", "H", "H", "H", "H", "H", "Si", "Ge", "Ge", "Si", "Ge", "Si", "Si", "Ge", "Si", "Ge", "Si", "Ge", "Si", "Ge", "Ge", "Si", "Ge", "Si", "Si", "Ge", "Si", "Ge", "Ge", "Si", "Si", "Si", "Ge", "Ge", "Si", "Si", "Ge", "Si", "Ge", "Ge", "Si", "H", "F", "F", "Si", "Ge", "Ge", "Si", "Ge", "H", "F", "F", "F", "F"], "positions": [[8.3, 5.533, 2.959], [0.0, 8.3, 2.959], [8.3, 0.0, 2.959], [0.0, 2.767, 2.959], [2.767, 5.533, 2.959], [5.533, 8.3, 2.959], [2.767, 0.0, 2.959], [5.533, 2.767, 2.959], [9.683, 4.15, 4.343], [1.383, 6.917, 4.343], [9.683, 9.683, 4.343], [1.383, 1.383, 4.343], [4.15, 4.15, 4.343], [6.917, 6.917, 4.343], [4.15, 9.683, 4.343], [6.917, 1.383, 4.343], [7.483, 4.721, 2.046], [9.133, 6.326, 2.044], [0.831, 9.102, 2.049], [10.237, 7.505, 2.044], [7.467, 10.225, 2.018], [9.121, 0.841, 2.006], [10.257, 1.954, 2.036], [0.807, 3.582, 2.037], [3.584, 6.371, 2.0], [1.93, 4.685, 2.029], [6.342, 9.119, 2.042], [4.724, 7.488, 2.036], [1.928, 10.234, 2.017], [3.598, 0.842, 2.015], [6.372, 3.599, 2.017], [4.704, 1.916, 2.021], [0.046, 5.542, 5.712], [2.773, 8.255, 5.745], [11.052, 0.049, 5.757], [2.721, 2.808, 5.693], [5.568, 5.502, 5.715], [8.261, 8.301, 5.709], [5.536, 11.046, 5.722], [8.334, 2.739, 5.794], [1.368, 4.176, 7.129], [4.212, 6.882, 7.198], [1.383, 9.685, 7.023], [4.096, 1.358, 7.026], [6.952, 4.15, 7.107], [9.68, 6.92, 7.049], [6.879, 9.668, 7.177], [9.7, 1.4, 7.238], [2.754, 5.531, 8.63], [5.542, 8.26, 8.66], [2.711, 10.987, 8.386], [5.524, 2.75, 8.401], [8.29, 5.562, 8.418], [11.073, 8.388, 8.469], [8.3, 11.057, 8.64], [0.029, 2.813, 8.533], [7.054, 6.886, 9.924], [3.879, 9.523, 9.825], [6.764, 1.374, 9.986], [-0.469, 6.509, 10.781], [9.653, 9.601, 9.986], [6.077, 5.098, 11.138], [8.668, 7.944, 11.497], [4.816, 0.303, 11.112], [7.77, 3.324, 11.213], [1.772, 7.388, 9.982], [0.032, 11.06, 11.103], [5.714, 5.472, 12.533], [1.005, 10.233, 12.083], [5.212, -0.048, 12.635], [13.436, 2.819, 13.23], [4.229, 4.084, 9.972], [9.698, 4.27, 9.903], [1.41, 1.332, 9.757], [3.197, 2.159, 11.127], [8.162, 2.985, 12.663], [-0.809, 12.054, 12.053], [12.798, 1.65, 14.084], [14.561, 3.496, 14.118], [12.296, 3.915, 13.043]], "held_atoms": [0, 1, 2, 3, 4, 5, 6, 7, 8, 9, 10, 11, 12, 13, 14, 15, 16, 17, 18, 19, 20, 21, 22, 23, 24, 25, 26, 27, 28, 29, 30, 31], "kicked_atoms": [62], "direction_of_the_kick": [0, 0, 1], "moves_of_over_0.2_Å_by_the_end_of_the_trial_at_7.486_eV": {"Si 49": [-0.2, 0.15, -0.07], "Si 55": [-0.1, 0.18, 0.26], "Si 56": [-0.39, -0.22, -0.43], "Si 57": [-0.21, -0.03, 0.15], "Ge 59": [0.02, 0.43, 1.1], "Si 60": [0.03, -0.27, 0.02], "Ge 62": [1.15, -0.63, 4.54], "Ge 65": [-0.16, -0.1, 0.29], "Si 66": [-0.16, -0.2, 0.09], "H 67": [-0.09, 0.26, -0.09], "F 68": [-0.17, -0.09, 0.19], "Ge 72": [0.08, 0.39, 0.41], "Si 73": [-0.16, 0.01, 0.17], "H 75": [-0.15, 0.07, 0.12], "F 76": [-0.24, -0.25, 0.07]}}, "run_times": ["r²SCAN relaxation in VASP (80 atoms): 1,221 s on 32 vCPUs (AMD EPYC).", "single point in VASP (r²SCAN), 7 runs (79 to 80 atoms): 83 to 1,062 s each on 32 vCPUs (AMD EPYC, Intel Xeon).", "single points of a free atom or molecule in VASP, in several spin states (r²SCAN) (1 atoms): 32 s on 16 vCPUs (AMD EPYC).", "a leg of a r²SCAN trajectory in VASP, 18 runs (80 atoms): 2,338 to 5,158 s each on 32 vCPUs (AMD EPYC, Intel Xeon).", "single points in VASP (r²SCAN, r²SCAN+rVV10, PBEsol, RPBE), 2 runs (79 to 80 atoms): 199 to 435 s each on 32 vCPUs (AMD EPYC).", "single points of a free atom or molecule in VASP, in several spin states (r²SCAN, r²SCAN+rVV10, PBEsol, RPBE) (1 atoms): 58 s on 16 vCPUs (Intel Xeon).", "r²SCAN single point in VASP, with Bader's charges by critic2 (80 atoms): 146 s on 32 vCPUs (AMD EPYC).", "single points in VASP (r²SCAN, HSE06), 2 runs (79 to 80 atoms): 1,131 to 10,332 s each on 32 vCPUs (AMD EPYC, Intel Xeon).", "single points of a free atom or molecule in VASP, in several spin states (r²SCAN, HSE06) (1 atoms): 72 s on 16 vCPUs (AMD EPYC)."]}